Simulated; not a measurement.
{"formula": "Mn2FeWO6", "space_group": "P1", "property": "surface energy and band edges", "of": {"face": "(0 1 -2)", "terminations": ["O, with O at 0.62 Å, O at 0.74 Å and 2 Mn at 1.18 Å beneath it as cut", "O, with 2 O at 0.90 Å beneath it as cut"]}, "method": {"name": "r²SCAN+U (U = 1.7 eV on Mn, 2.5 eV on Fe and 3 eV on W) on a slab", "program": "dft"}, "notes": ["Those differ slightly, which adds to the error of any difference between the runs, and can by itself fail a check.", "The cut parts a slightly buckled plane of atoms, and a face that ends in the whole plane can have very different values.", "The cut breaks 9.7 Mn–O (2.15 to 2.34 Å), 7.3 Fe–O (2.10 to 2.28 Å) and 2.4 W–O (2.01 Å) bonds per nm², for the two new faces together.", "The slab's two sides differ, so its energy and stress are their means, and any pair of numbers is in the order of the terminations.", "With a U, the d or f electrons at a face may have several states, and no other was sought.", "The slab is bare and stoichiometric. A learned potential (PET-OMat) chose its cut.", "The values leave out spin–orbit coupling.", "The remaining notes are on the crystal's structure and ground state.", "In our tests on oxides, the gap in r²SCAN with a U missed measured ones by 0.5 eV on average, and was about as often too wide as too narrow.", "With spin–orbit coupling a gap in r²SCAN+U is usually too narrow, so it needn't be nearer the real one than the gap without.", "r²SCAN+U can choose the wrong magnetic order, or give one to a crystal that really has none.", "With a U, an order of the d orbitals can distort a crystal far more than it really does."], "caution": "Some of these results are doubtful; see the notes after them.", "values": {"mean_surface_energy_J_per_m2": null, "ionisation_energy_eV": null, "electron_affinity_eV": null}, "structure": {"cell": {"a": 5.286, "b": 5.292, "c": 5.53, "alpha": 117.43, "beta": 91.47, "gamma": 119.3}, "sites": [["Mn", "1a", 0, 0, 0], ["Mn", "1a", 0.4925, 0.9879, 0.4834], ["Fe", "1a", 0.7721, 0.546, 0.3276], ["W", "1a", 0.2813, 0.5623, 0.8448], ["O", "1a", 0.0815, 0.7247, 0.1225], ["O", "1a", 0.1635, 0.7041, 0.6335], ["O", "1a", 0.399, 0.4705, 0.1296], ["O", "1a", 0.5326, 0.4598, 0.6458], ["O", "1a", 0.6447, 0.0334, 0.1155], ["O", "1a", 0.9291, 0.1088, 0.6478]], "relaxed_in": "r²SCAN+U (U = 1.7 eV on Mn, 2.5 eV on Fe and 3 eV on W)", "starting_structure": "a calculated one from the Materials Project", "slab": {"atoms": 120, "thickness_A": 16.5, "surface_cell": {"a": 5.29, "b": 15.54, "gamma": 90.3}}}, "ground_state": {"method": "r²SCAN+U", "program": "dft", "energy_above_hull_meV_per_atom": 33, "magnetic_order": "antiferromagnetic"}, "notes_on_the_results": {"notes": ["As cut, the slab has an electric field inside, from a polar cut or from charge that passes between its sides, and it wasn't relaxed. Another termination of this face needn't have one. Such a field tilts a slab's levels, and makes its energy depend on its thickness. So its figures are unreliable, and none is given as a value.", "The remaining notes are on the crystal's structure and ground state.", "The crystal's relaxation began in space group R3 with 10 atoms in the primitive cell, and didn't keep that symmetry.", "The lowest calculated mixture of competing phases rests on the fitted energy of Fe, with which that metal's compounds are usually off by 0.1 eV for each of its atoms, and seldom by over 0.3. Alloys and other metal-rich compounds of Fe are left out in r²SCAN+U, and one of them might lower the mixture."], "on_the_method": {"known_error": "None applies, since it gives no value."}}, "run_times": {"this_property": ["The learned potential PET-OMat, first guess at the structure, which DFT may not use (20 atoms): 15 s on 4 vCPUs (AMD EPYC).", "The learned potential PET-OMat, screening and relaxations of candidate slabs, 5 runs: from 73 s (at most 96 atoms, 1 face) to 5.9 min (at most 96 atoms, 13 faces) on 16 vCPUs, summing to 13 min.", "r²SCAN+U single point, 10 runs (spin-polarised): from 15 s (20 atoms, 48 k-points) to 13 min (120 atoms, 8 k-points, cell with vacuum) on 16 vCPUs (AMD EPYC), summing to 25 min.", "r²SCAN+U single point, 2 runs (120 atoms, 44 k-points, spin-polarised, cell with vacuum): 28 to 48 min each on 32 vCPUs (AMD EPYC).", "r²SCAN+U relaxation in a fixed cell, 3 runs (spin-polarised): from 49 s (20 atoms, 48 k-points, 6 steps) to 4.9 min (60 atoms, 16 k-points, cell with vacuum, 8 steps) on 16 vCPUs (AMD EPYC), summing to 9.3 min.", "r²SCAN+U single point with band energies, 2 runs (spin-polarised): 12 s (20 atoms, 32 k-points, bands at 1 k-point) and 3.7 min (60 atoms, 16 k-points, bands at 38 k-points, cell with vacuum) on 16 vCPUs (AMD EPYC).", "HSE06 single point with band energies (20 atoms, 32 k-points, bands at 3 k-points, spin-polarised): 94 s on 16 vCPUs (AMD EPYC).", "PBEsol+U single point, 2 runs (20 atoms, 12 k-points, spin-polarised): 16 to 17 s each on 4 vCPUs (AMD EPYC).", "PBEsol+U search for the lowest filling of the orbitals (20 atoms, 12 k-points, spin-polarised, light settings): 68 s on 4 vCPUs (AMD EPYC).", "HSE06 single point with band energies (20 atoms, 32 k-points, bands at 3 k-points, spin-polarised): 8.3 min on 16 vCPUs (AMD EPYC).", "HSE06 single point (40 atoms, 9 k-points, spin-polarised, cell with vacuum): 45 min on 16 vCPUs (AMD EPYC).", "r²SCAN+U single point, with its SCF unconverged, 4 runs (120 atoms, spin-polarised, cell with vacuum): from 36 min (8 k-points) to 8.8 h (44 k-points) on 32 vCPUs, summing to 14 h.", "r²SCAN+U single point, 2 runs (120 atoms, 8 k-points, spin-polarised, cell with vacuum): 2.5 to 4.5 h each on 32 vCPUs (AMD EPYC).", "r²SCAN+U single point, out of memory (120 atoms, 44 k-points, spin-polarised, cell with vacuum): 35 s on 32 vCPUs (Intel Xeon).", "r²SCAN+U single point (120 atoms, 9 k-points, spin-polarised, cell with vacuum): 15 min on 32 vCPUs (AMD EPYC).", "r²SCAN+U single point (20 atoms, 81 k-points, spin-polarised): 17 s on 16 vCPUs (AMD EPYC).", "Together these used 738 vCPU-hours.", "These runs were for 5 cuts of its faces together."]}}